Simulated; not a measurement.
{"material": "HfO2 with La on 6.25% of the cation sites and compensating vacancies on 1.56% of the O sites, with the dopants in quasi-random arrangement 3, stress-free", "series": ["HfO2 with 2 La on cation sites and 1 anion vacancy, in a cell of 32 formula units, stress-free: the dopants' arrangement changes", "HfO2 with 2 X on cation sites and 1 anion vacancy, in a cell of 32 formula units, with the dopants in quasi-random arrangement 3, stress-free: the element X changes", "HfO2 with 2n La on cation sites and n anion vacancies, in a cell of 32 formula units, with the dopants in quasi-random arrangement 3, stress-free: the number n changes"], "method": "Plane-wave PAW DFT in our DFT code, with static nuclei, in a neutral periodic cell of 32 formula units, Hf30La2O63. Structures were searched with the learned potential PET-MAD, which also proposed the steps, and relaxed on r²SCAN+rVV10's forces at the k-point (¼, ¼, ¼). Values in r²SCAN, PBEsol and LDA are each relaxed again in that functional, on its own lattice, and HSE06's are single points on the r²SCAN+rVV10 structures. Energies, gaps and charges are taken on four k-points that include Γ, after a search for lower electronic states, which also tries spin in the main method, and in the others if the gap is narrow. A gap is between the last filled and the first empty level there, a defect's included. The smooth cutoff is centred at 570 eV, or 510 eV in HSE06. The cell's edges are free and its angles held. The polar phase's long axis is a, its polar and spacer layers alternate along b, and its polar axis is c. Space groups are those of the pure oxides. The starting state was tested for a plateau by relaxing its atoms further, towards 0.001 eV/Å, and then its cell if they moved, and any fall of over 0.5 meV per formula unit was kept. The reversed states and any minimum on a route weren't tested so. The cations are in one fixed quasi-random arrangement. Coordinations are Hoppe's effective ones, with their weighted bond lengths. The dopants' and vacancies' sites aren't searched again in the reversed state, so it can differ in energy. Uniform reversal is a climbing elastic band on which the rows of anions along c are held in step, as is the ions' net shift along a and b. The atoms are otherwise free. A barrier is its top over the starting state. That top wasn't tested for a second unstable direction, so a lower way may lie beside it. The polarisation is half the charge that a reversal moves along c, by Berry phases. Those phases, and the images' and the reversed state's energies, are at (¼, ¼, ¼). The steepest slope is the field along c at which the band's own path would run downhill throughout. Nothing is relaxed in a field, so it only estimates the intrinsic coercive field. Real films switch by nuclei and moving walls, at lower fields. The free path holds no atoms, and its barrier depends on the cell's size. It was searched with PET-MAD, on which its way between the saddles rests. The other methods have only the saddle that is highest in the main one.", "known_errors": ["The checks against measurements give mean differences, for r²SCAN+rVV10 unless another method is named. Our marks were set beforehand. A value's is in brackets, and changes between compositions or stresses have to be within 50% of their size, with 80% going the right way.", "The polarisation by the tetragonal route, against spontaneous ones inferred from Y-doped HfO2 films: 12% off on 3 values (mark 20%). This met our marks.", "That polarisation, against √3 times the remanent one of (111) HfO2 films with Ce, Y or Zr: 2.1 times as large on 5 values (mark 20%); the changes are 46% off; 2 of 2 go the right way. This missed our marks. A remanent value counts only the part of a film that is polar and switches.", "The steepest slope of a uniform reversal's energy against its polarisation, on the route where it's least, against the coercive fields along c of (111) HfO2 films with Ce, Y or Zr: 7.7 times as large on 5 values (mark 50%). This missed our marks. Films switch by nuclei and moving walls.", "Barriers have no measured values. Other dopants weren't checked, nor the effects of vacancies or strain.", "VASP's r²SCAN+rVV10 differs by 4% on 22 barriers (of 74 meV per formula unit on average).", "In undoped crystals, on 24 barriers (of 106 meV per formula unit on average), the differences from the RPA are 5% for r²SCAN+rVV10, 7% for r²SCAN, 5% for PBEsol, 9% for LDA and 12% for HSE06.", "The free path is searched twice, the second time harder, and the lower sound one is kept. ", "Our DFT code warns that the Berry phases' mesh is coarse, but 2×2×4 k-points changed 15 polarisations by 0.3% at most.", "Another quasi-random arrangement of the dopants changed 48 uniform barriers by 11% on average, and 37 meV per formula unit at most."], "doubts": ["Some of these results are doubtful; see the notes after them."], "starting_state": {"r²SCAN+rVV10": {"a_b_c_A": [5.27, 5.068, 5.085], "volume_per_cation_site_A3": 33.95, "by_element": {"La": {"coordination": 6.4, "bond_A": 2.379, "bader_charge_e": 2.14}, "Hf": {"coordination": 6.5, "bond_A": 2.126, "bader_charge_e": 2.73}, "O": {"coordination": 3.3, "bond_A": 2.131, "bader_charge_e": -1.37}}, "mean_anion_shifts_from_fluorite_A": {"tetragonal_along_a": 0.355, "polar_along_c": 0.252, "antipolar_along_c": 0.281}}, "gap_eV": {"r²SCAN+rVV10": 4.19, "HSE06": 5.29}}, "uniform_reversal": {"by the tetragonal structure": {"motion": "The threefold oxygens go back through their fluorite sites, and the same layers end polar.", "barrier_meV_per_formula_unit": {"r²SCAN+rVV10": 35.3, "r²SCAN": 34.6, "PBEsol": 31.4, "LDA": 29.3, "HSE06": 31.0}, "polarisation_uC_per_cm2": {"r²SCAN+rVV10": 48.8, "r²SCAN": 46.3, "PBEsol": 49.0, "LDA": 51.8}, "steepest_slope_as_a_field_there_and_back_MV_per_cm": {"r²SCAN+rVV10": [8.6, 8.5], "r²SCAN": [8.5, 8.4], "PBEsol": [7.8, 7.8], "LDA": [7.7, 7.7]}, "reversed_state's_energy_meV_per_formula_unit": {"r²SCAN+rVV10": 0.0, "r²SCAN": 0.0, "PBEsol": 0.0, "LDA": 0.0}, "r²SCAN+rVV10": {"tetragonal_minimum": "a distorted one, in which only 53% of the Hf and Zr that could have eight bonds keep them", "anions'_mean_travel_against_the_cations_A": 0.544, "effective_charge_of_an_anion_over_that_travel_e": -1.93, "images": {"charge_switched_uC_per_cm2": [0.0, 8.0, 16.0, 23.6, 30.3, 42.0, 48.5, 55.5, 67.1, 74.0, 81.6, 89.6, 97.5], "energy_meV_per_formula_unit": [0.0, 6.9, 20.8, 32.1, 35.2, 28.5, 22.8, 28.5, 35.3, 32.0, 20.8, 6.9, 0.0], "largest_force_left_eV_per_A": 0.03}}, "top": {"r²SCAN+rVV10": {"a_b_c_A": [5.235, 5.09, 5.1], "volume_per_cation_site_A3": 33.97, "by_element": {"La": {"coordination": 7.0, "bond_A": 2.412, "bader_charge_e": 2.15}, "Hf": {"coordination": 6.3, "bond_A": 2.12, "bader_charge_e": 2.73}, "O": {"coordination": 3.2, "bond_A": 2.129, "bader_charge_e": -1.37}}, "mean_anion_shifts_from_fluorite_A": {"tetragonal_along_a": 0.298, "polar_along_c": -0.116, "antipolar_along_c": -0.073}}, "gap_eV": {"r²SCAN+rVV10": 4.62, "HSE06": 5.77}}}, "with the layers changing roles": {"motion": "The spacer layers turn polar as the polar ones turn into spacers. Halfway is the Pbcn structure, or the tetragonal one where the antipolar shift vanishes.", "barrier_meV_per_formula_unit": {"r²SCAN+rVV10": 66.9, "r²SCAN": 42.4, "PBEsol": 65.0, "HSE06": 31.1}, "HSE06_along_the_band": {"about": "The r²SCAN+rVV10 top is image 4, where the start is 0. HSE06 was run on each inner image whose r²SCAN+rVV10 energy over the start is positive and exceeds 80% of HSE06's at that top, and its highest counts as its top. Its own path wasn't relaxed.", "energy_by_image_meV_per_formula_unit": {"2": 20.2, "3": 31.1, "4": 27.2, "5": 12.9, "6": 3.8, "7": 12.7, "8": 24.2, "9": 28.8, "10": 17.3}}, "another_way": "In r²SCAN+rVV10 this band keeps an antipolar shift halfway, as the Pbcn structure does. A second band to the same state, begun by the tetragonal structure, has a barrier of 42.6 meV per formula unit. So this route's other values aren't for the lowest way to that state.", "polarisation_uC_per_cm2": {"r²SCAN+rVV10": 46.5, "r²SCAN": 44.4, "PBEsol": 46.7, "LDA": 49.1}, "steepest_slope_as_a_field_there_and_back_MV_per_cm": {"r²SCAN+rVV10": [13.2, 14.2], "r²SCAN": [9.9, 10.8], "PBEsol": [12.7, 13.6]}, "reversed_state's_energy_meV_per_formula_unit": {"r²SCAN+rVV10": -9.9, "r²SCAN": -8.0, "PBEsol": -10.9, "LDA": -14.4}, "no_field": "In LDA the band takes another way, or is too irregular for one.", "antipolar_shift_near_halfway_A": {"r²SCAN+rVV10": 0.38, "r²SCAN": 0.39, "PBEsol": 0.38, "LDA": 0.03}, "r²SCAN+rVV10": {"anions'_mean_travel_against_the_cations_A": 0.516, "effective_charge_of_an_anion_over_that_travel_e": -1.94, "images": {"charge_switched_uC_per_cm2": [0.0, 9.5, 19.7, 28.9, 36.7, 42.3, 45.6, 48.9, 54.5, 63.6, 73.2, 83.4, 93.0], "energy_meV_per_formula_unit": [0.0, 11.5, 38.3, 60.3, 66.9, 63.0, 60.9, 62.8, 65.0, 57.2, 33.9, 4.2, -9.9], "largest_force_left_eV_per_A": 0.03}}, "top": {"r²SCAN+rVV10": {"a_b_c_A": [5.527, 5.03, 5.162], "volume_per_cation_site_A3": 35.88, "by_element": {"La": {"coordination": 6.1, "bond_A": 2.388, "bader_charge_e": 2.15}, "Hf": {"coordination": 5.7, "bond_A": 2.082, "bader_charge_e": 2.73}, "O": {"coordination": 2.8, "bond_A": 2.089, "bader_charge_e": -1.37}}, "mean_anion_shifts_from_fluorite_A": {"tetragonal_along_a": 0.472, "polar_along_c": 0.055, "antipolar_along_c": 0.315}}, "gap_eV": {"r²SCAN+rVV10": 4.37, "HSE06": 5.46}}}, "across the cation planes": {"motion": "The threefold oxygens go on through a plane of cations, by the Pbcm structure. That moves charge the opposite way to the other two routes.", "barrier_meV_per_formula_unit": {"r²SCAN+rVV10": 168.9, "r²SCAN": 191.7, "PBEsol": 167.4, "LDA": 157.8, "HSE06": 203.9}, "polarisation_uC_per_cm2": {"r²SCAN+rVV10": 72.9, "r²SCAN": 74.1, "PBEsol": 73.1, "LDA": 72.8}, "steepest_slope_as_a_field_there_and_back_MV_per_cm": {"r²SCAN+rVV10": [17.8, 15.8], "r²SCAN": [19.4, 18.2], "PBEsol": [18.0, 16.2], "LDA": [17.8, 15.9]}, "reversed_state's_energy_meV_per_formula_unit": {"r²SCAN+rVV10": 14.1, "r²SCAN": 15.1, "PBEsol": 11.7, "LDA": 9.7}, "r²SCAN+rVV10": {"anions'_mean_travel_against_the_cations_A": 0.767, "effective_charge_of_an_anion_over_that_travel_e": -2.05, "images": {"charge_switched_uC_per_cm2": [0.0, 8.4, 20.0, 35.0, 53.2, 73.9, 93.7, 111.8, 127.0, 138.1, 145.8], "energy_meV_per_formula_unit": [0.0, 10.3, 47.4, 102.2, 150.0, 168.7, 151.0, 105.6, 56.1, 23.9, 14.1], "largest_force_left_eV_per_A": 0.04}}, "top": {"r²SCAN+rVV10": {"a_b_c_A": [5.29, 5.042, 4.931], "volume_per_cation_site_A3": 32.88, "by_element": {"La": {"coordination": 6.6, "bond_A": 2.397, "bader_charge_e": 2.12}, "Hf": {"coordination": 6.2, "bond_A": 2.12, "bader_charge_e": 2.71}, "O": {"coordination": 3.1, "bond_A": 2.12, "bader_charge_e": -1.36}}, "mean_anion_shifts_from_fluorite_A": {"tetragonal_along_a": 0.386, "polar_along_c": 0.621, "antipolar_along_c": 0.638}}, "gap_eV": {"r²SCAN+rVV10": 3.98, "HSE06": 5.03}}}}, "easiest_uniform_route": {"r²SCAN+rVV10": "by the tetragonal structure", "r²SCAN": "by the tetragonal structure", "PBEsol": "by the tetragonal structure", "HSE06": "by the tetragonal structure or with the layers changing roles (within 2 meV)", "note": "r²SCAN+rVV10 counts the second band with the layers changing roles. The other methods have only the first bands."}, "lowest_free_path_found": {"search": "PET-MAD relaxed 14 paths, towards 3 reversed states. The one that was kept, by its r²SCAN+rVV10 top, began as the route by the tetragonal structure, taken as a moving front. It has 2 high summits in PET-MAD, of which r²SCAN+rVV10 refined 2. No path began from the second, lower band with the layers changing roles, which might have led to a lower one.", "barrier_meV_per_formula_unit": {"r²SCAN+rVV10": 27.7, "r²SCAN": 26.1, "PBEsol": 24.1, "LDA": 20.7, "HSE06": 23.5}, "r²SCAN+rVV10": {"barrier_eV_per_cell": 0.89, "barrier_over_the_lowest_uniform_one": 0.78, "rows_of_oxygen_at_the_top": {"under a fifth of the way": 2, "on their way": 6, "over four fifths of the way": 0}}, "top": {"r²SCAN+rVV10": {"a_b_c_A": [5.237, 5.093, 5.105], "volume_per_cation_site_A3": 34.04, "by_element": {"La": {"coordination": 7.0, "bond_A": 2.422, "bader_charge_e": 2.15}, "Hf": {"coordination": 6.3, "bond_A": 2.12, "bader_charge_e": 2.73}, "O": {"coordination": 3.2, "bond_A": 2.128, "bader_charge_e": -1.37}}, "mean_anion_shifts_from_fluorite_A": {"tetragonal_along_a": 0.31, "polar_along_c": 0.08, "antipolar_along_c": 0.11}}, "gap_eV": {"r²SCAN+rVV10": 4.71, "HSE06": 5.85}}}, "changes": {"from": "HfO2 with La on 6.25% of the cation sites and compensating vacancies on 1.56% of the O sites, stress-free", "the barrier to uniform reversal by the tetragonal structure, in meV per formula unit": {"r²SCAN+rVV10": -36.1, "r²SCAN": -33.6, "PBEsol": -31.6, "LDA": -34.4, "HSE06": -31.1, "methods_agree_on_the_sign": "yes"}, "the barrier to uniform reversal with the layers changing roles, in meV per formula unit": {"r²SCAN": -17.2, "PBEsol": -14.2, "HSE06": -17.7, "methods_agree_on_the_sign": "yes among these, but there is no value in LDA", "note": "The other case's record lists a doubt on this."}, "the barrier to uniform reversal across the cation planes, in meV per formula unit": {"r²SCAN+rVV10": 15.5, "r²SCAN": 27.3, "PBEsol": 14.2, "LDA": 7.0, "HSE06": 24.3, "methods_agree_on_the_sign": "yes"}, "the barrier on the lowest free path found, in meV per formula unit": {"methods_agree_on_the_sign": "yes", "note": "The two paths lead to different reversed states, by different routes, which the methods can rank differently."}, "the polarisation that reverses by the tetragonal structure, in μC/cm²": {"r²SCAN+rVV10": 1.0, "r²SCAN": 0.3, "PBEsol": 1.0, "LDA": 1.6, "methods_agree_on_the_sign": "too close to tell"}, "the polarisation that reverses across the cation planes, in μC/cm²": {"r²SCAN+rVV10": 6.7, "r²SCAN": 6.4, "PBEsol": 6.6, "LDA": 6.6, "methods_agree_on_the_sign": "yes"}}, "r²SCAN+rVV10_structure_at_the_top_by_the_tetragonal_structure": {"cell_A": [[10.47, 0.0, 0.0], [0.0, 10.181, 0.0], [0.0, 0.0, 10.2]], "fractional_positions": {"La": "0.0070 0.0087 0.0048; 0.2490 0.2497 0.5405", "Hf": "0.9856 0.9911 0.5097; 0.0108 0.2390 0.2753; 0.9877 0.2690 0.7556; 0.9953 0.4986 0.0291; 0.9924 0.4997 0.5070; 0.0123 0.7412 0.2663; 0.0116 0.7414 0.7687; 0.2638 0.0052 0.2790; 0.2637 0.9892 0.7756; 0.2586 0.2613 0.0362; 0.2592 0.5088 0.2896; 0.2448 0.5027 0.7814; 0.2475 0.7445 0.0311; 0.2463 0.7570 0.5251; 0.4866 0.0055 0.0285; 0.4996 0.0068 0.5296; 0.5079 0.2491 0.2860; 0.5174 0.2637 0.7706; 0.4904 0.5026 0.0344; 0.4953 0.5126 0.5379; 0.5108 0.7515 0.2782; 0.5184 0.7526 0.7750; 0.7576 0.9995 0.2633; 0.7566 0.9979 0.7638; 0.7371 0.2423 0.0267; 0.7521 0.2443 0.5163; 0.7510 0.4941 0.2669; 0.7585 0.5053 0.7742; 0.7395 0.7440 0.0250; 0.7484 0.7415 0.5142", "O": "0.1541 0.1247 0.1585; 0.1062 0.1143 0.4047; 0.1304 0.1256 0.7335; 0.0858 0.3540 0.1268; 0.1415 0.3790 0.3810; 0.0957 0.3934 0.6438; 0.1568 0.3486 0.8858; 0.1491 0.6051 0.1496; 0.1055 0.6265 0.4016; 0.1583 0.6335 0.6558; 0.0983 0.6130 0.8981; 0.0983 0.8452 0.1271; 0.1632 0.8650 0.3766; 0.0940 0.8719 0.6247; 0.1617 0.8542 0.8781; 0.4013 0.1389 0.1537; 0.3698 0.1219 0.3995; 0.4064 0.1222 0.6712; 0.3140 0.0972 0.9310; 0.3447 0.3926 0.1528; 0.4088 0.3853 0.3994; 0.3693 0.3929 0.6692; 0.4123 0.3506 0.9179; 0.3962 0.6352 0.1614; 0.3547 0.6282 0.4160; 0.4023 0.6382 0.6633; 0.3442 0.6022 0.9204; 0.3412 0.8885 0.1372; 0.4144 0.8811 0.3898; 0.3485 0.8893 0.6284; 0.4098 0.8687 0.8900; 0.6412 0.1123 0.1470; 0.6112 0.1178 0.4015; 0.6523 0.1292 0.6476; 0.5904 0.1221 0.9004; 0.5922 0.3615 0.1380; 0.6596 0.3605 0.3792; 0.6077 0.3747 0.6311; 0.6632 0.3675 0.8809; 0.6434 0.6154 0.1482; 0.6032 0.6179 0.4007; 0.6524 0.6259 0.6475; 0.5985 0.6163 0.8998; 0.5871 0.8599 0.1281; 0.6649 0.8601 0.3739; 0.5978 0.8716 0.6363; 0.6657 0.8660 0.8804; 0.8857 0.1490 0.1446; 0.8560 0.1231 0.3868; 0.9056 0.1406 0.6236; 0.8489 0.1500 0.8777; 0.8330 0.3976 0.1145; 0.9009 0.3759 0.3776; 0.8504 0.3842 0.6321; 0.9120 0.4088 0.8720; 0.8967 0.6366 0.1385; 0.8531 0.6220 0.3877; 0.9037 0.6381 0.6312; 0.8479 0.6501 0.8829; 0.8360 0.8904 0.1145; 0.9123 0.8803 0.3622; 0.8301 0.9001 0.6006; 0.9132 0.8982 0.8349"}}, "notes_on_the_results": {"doubts": ["On the route by the tetragonal structure, in r²SCAN+rVV10, r²SCAN, PBEsol and LDA, an atom ends on another site than its own, as when it fills a vacancy. That hop is part of the route's energies and of the charge that it moves.", "In LDA the band with the layers changing roles settled on another way than in r²SCAN+rVV10, so its top (32.9 meV per formula unit) isn't counted as this route's barrier.", "On the route across the cation planes, in r²SCAN, an atom ends on another site than its own, as when it fills a vacancy. That hop is part of the route's energies and of the charge that it moves."]}, "run_times": ["tighter r²SCAN+rVV10 relaxations of the phases in our DFT code, 5 runs (95 atoms): 89 to 350 s each on 8 vCPUs (AMD EPYC, Intel Xeon).", "one route's r²SCAN+rVV10 relaxations and elastic bands in our DFT code, with starts and steps from PET-MAD, 4 runs (95 atoms): 274 to 639 s each on 16 vCPUs (AMD EPYC).", "a search for paths with PET-MAD, and its r²SCAN+rVV10 saddles in our DFT code, 2 runs (95 atoms): 991 to 1,217 s each on 16 vCPUs (AMD EPYC).", "r²SCAN+rVV10 single points in our DFT code, with a search for lower electronic states and Bader charges (95 atoms): 2,995 s on 8 vCPUs (Intel Xeon).", "the phases, bands and saddle relaxed again in r²SCAN, in our DFT code, with steps from PET-MAD (95 atoms): 4,259 s on 8 vCPUs (Intel Xeon).", "tighter r²SCAN relaxations of the phases in our DFT code (95 atoms): 335 s on 8 vCPUs (Intel Xeon).", "r²SCAN single points in our DFT code, with a search for lower electronic states (95 atoms): 1,518 s on 8 vCPUs (Intel Xeon).", "the phases, bands and saddle relaxed again in PBEsol, in our DFT code, with steps from PET-MAD (95 atoms): 5,242 s on 8 vCPUs (Intel Xeon).", "tighter PBEsol relaxations of the phases in our DFT code (95 atoms): 540 s on 8 vCPUs (Intel Xeon).", "PBEsol single points in our DFT code, with a search for lower electronic states (95 atoms): 456 s on 8 vCPUs (Intel Xeon).", "the phases, bands and saddle relaxed again in LDA, in our DFT code, with steps from PET-MAD (95 atoms): 2,670 s on 8 vCPUs (Intel Xeon).", "tighter LDA relaxations of the phases in our DFT code (95 atoms): 314 s on 8 vCPUs (Intel Xeon).", "LDA single points in our DFT code, with a search for lower electronic states (95 atoms): 558 s on 8 vCPUs (Intel Xeon).", "HSE06 single points in our DFT code, with a search for lower electronic states (95 atoms): 3,883 s on 16 vCPUs (Intel Xeon).", "r²SCAN+rVV10 single points in our DFT code, with a search for lower electronic states and Berry phases (95 atoms): 955 s on 16 vCPUs (AMD EPYC).", "r²SCAN single points in our DFT code, with a search for lower electronic states and Berry phases (95 atoms): 5,415 s on 8 vCPUs (Intel Xeon).", "PBEsol single points in our DFT code, with a search for lower electronic states and Berry phases (95 atoms): 1,215 s on 8 vCPUs (Intel Xeon).", "LDA single points in our DFT code, with a search for lower electronic states and Berry phases (95 atoms): 485 s on 8 vCPUs (AMD EPYC).", "one route's r²SCAN+rVV10 relaxations and elastic bands in our DFT code, with starts and steps from PET-MAD (95 atoms): 1,256 s on 8 vCPUs (Intel Xeon).", "r²SCAN+rVV10 single points in our DFT code, with a search for lower electronic states (95 atoms): 243 s on 8 vCPUs (Intel Xeon).", "HSE06 single points in our DFT code, with a search for lower electronic states (95 atoms): 96 s on one H100."]}